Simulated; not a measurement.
{"series": "A vacancy of O (3-fold in the interior), in a stack of orthorhombic Hf₀.₅Zr₀.₅O₂ between W(001) electrodes with 6.0 more O per nm², by its depth", "what_changes": "its depth", "about": "These values are gathered from the members' own records, and the series may have further members that aren't given here. A pair of members is compared in the methods that have both. The methods disagree on it if two put it in opposite orders, each by more than any stated margin, and it's otherwise too close to tell if one is within that margin. Signs are counted likewise. A percentage is null where the mean size is within the margin. Agreement between methods doesn't show that they're right.", "quantities": [{"quantity": "the formation energy at the electrode's Fermi level, with atoms from their elements, in eV", "methods_and_checks": ["Plane-wave PAW DFT, with waves that fade out about a cutoff of 510 eV and end at 561, a shifted 2×2×1 k-mesh and 0.2 eV of Gaussian smearing, extrapolated to none. The meta-GGA r²SCAN relaxed all the atoms, and so did the screened hybrid HSE06 for a defect that was put over 3.5 Å into the oxide. The other values, with the meta-GGA LAK's and the GGA PBEsol's, are single points on r²SCAN's structures. Each functional's last run had a search for lower electronic states, and a free spin unless a note says otherwise. A hybrid gives the oxide the widest gap of these, and is the least suited to the metal. Against 10 measured barriers for electrons, in stacks with stoichiometric interfaces, HSE06 was 1.34 eV off on average (42% of their size), mostly too low. That failed our check, as it did no better between like cases than predicting no change. Against 8 measured barriers for electrons, in stacks with oxidised interfaces, HSE06 was 0.80 eV off on average (25% of their size), mostly too low. That failed our check, as it did no better between like cases than predicting no change. A defect's shift of the barrier had the measured sign in 9 of 9 cases in HSE06, as a median over sites, though 7 of those medians were under 0.1 eV. No formation energy or size of a shift was checked. The cell is neutral, so any charge on the defect comes from the electrodes, whose Fermi level sets it. Every value is for this cell's 7.5 × 10¹³ defects per cm², with no correction to a lone defect. Inside the oxide that density favours smaller charges, lowers a positive defect's levels and raises a negative one's. No value has vibrations or temperature. "], "members": [{"member": "2.1 Å from the electrode's outer plane at interface 1, where O83 had two Zr and one W", "HSE06": 4.41, "LAK": 4.74, "r²SCAN": 4.72, "PBEsol": 4.5}, {"member": "4.6 Å from the electrode's outer plane at interface 1, in the orthorhombic Hf₀.₅Zr₀.₅O₂, where O112 had two Hf and one Zr", "note": "Its charge state is +2 in HSE06, LAK and r²SCAN.", "HSE06": 5.38, "LAK": 5.85, "r²SCAN": 5.81}, {"member": "7.1 Å from the electrode's outer plane at interface 1, in the orthorhombic Hf₀.₅Zr₀.₅O₂, where O139 had two Zr and one Hf", "note": "Its charge state is +1 in HSE06, LAK and r²SCAN. It's only metastable here: a relaxation in which the vacancy hopped or its surroundings rebonded gave a lower formation energy, of about 4.48 eV in r²SCAN. In HSE06 charge +2 is only 0.01 eV higher, and may well be the lower for a lone defect.", "HSE06": 6.03, "LAK": 6.28, "r²SCAN": 6.29}, {"member": "8.9 Å from the electrode's outer plane at interface 2, in the orthorhombic Hf₀.₅Zr₀.₅O₂, where O174 had two Hf and one Zr", "note": "Its charge state is +2 in HSE06, LAK and r²SCAN. In HSE06 and r²SCAN the bonding also changed over 5 Å from the defect (15 bonds), which is particular to this model, and the bands' shifts include that dipole. Atoms there moved by up to 0.8 Å, so in another cell the energy could differ by half an eV or more. ", "HSE06": 5.47, "LAK": 5.72, "r²SCAN": 5.75}, {"member": "6.5 Å from the electrode's outer plane at interface 2, in the orthorhombic Hf₀.₅Zr₀.₅O₂, where O207 had two Zr and one Hf", "note": "Its charge state is +2 in HSE06, LAK and r²SCAN. In HSE06 and r²SCAN the bonding also changed over 5 Å from the defect (8 bonds), which is particular to this model, and the bands' shifts include that dipole. Atoms there moved by up to 0.7 Å, so in another cell the energy could differ by half an eV or more. In LAK the spins of far atoms differ from the clean stack's, which adds noise to that energy.", "HSE06": 5.03, "LAK": 5.21, "r²SCAN": 5.33}, {"member": "3.9 Å from the electrode's outer plane at interface 2, in the orthorhombic Hf₀.₅Zr₀.₅O₂, where O234 had two Hf and one Zr", "note": "In HSE06 and r²SCAN the bonding also changed over 5 Å from the defect (W13–O256, W69–O79, Zr210–O229 and Zr212–O231), which is particular to this model, and the bands' shifts include that dipole.", "HSE06": 3.99, "LAK": 4.19, "r²SCAN": 4.23}, {"member": "1.4 Å from the electrode's outer plane at interface 2, where O250 had two W and one Hf", "note": "In every relaxation with r²SCAN the vacancy hopped or its surroundings rebonded, so those values are of what it became. The place, bonds and peaks given are the first site's, and it may now lie several Å from there. In r²SCAN O273 has left its site, 1.5 Å from the electrode's outer plane at interface 2, for a place 2.6 Å away and 1.4 Å from the electrode's outer plane at interface 2. So the values are of the defect together with that rearrangement.", "HSE06": 3.64, "LAK": 3.95, "r²SCAN": 3.91, "PBEsol": 3.69}], "agreement": {"margin": 0.05, "all methods": {"on_each_member's_sign": {"agree": 7, "disagree": 0}, "on_each_pair's_order": {"agree": 20, "disagree": 1}}, "LAK against HSE06": {"on_each_member's_sign": {"agree": 7, "disagree": 0}, "on_each_pair's_order": {"agree": 20, "disagree": 1}, "mean_difference": 0.284, "mean_absolute_difference_as_percent_of_the_mean_size": 5.9, "mean_absolute_difference_in_changes_between_members_as_percent_of_their_mean_size": 10.7}, "r²SCAN against HSE06": {"on_each_member's_sign": {"agree": 7, "disagree": 0}, "on_each_pair's_order": {"agree": 20, "disagree": 1}, "mean_difference": 0.299, "mean_absolute_difference_as_percent_of_the_mean_size": 6.2, "mean_absolute_difference_in_changes_between_members_as_percent_of_their_mean_size": 6.3}, "PBEsol against HSE06": {"on_each_member's_sign": {"agree": 2, "disagree": 0}, "on_each_pair's_order": {"agree": 1, "disagree": 0}, "mean_difference": 0.07, "mean_absolute_difference_as_percent_of_the_mean_size": 1.7, "mean_absolute_difference_in_changes_between_members_as_percent_of_their_mean_size": 5.2}}}, {"quantity": "the shift of the electron barrier at the nearer interface, in eV", "methods_and_checks": ["Plane-wave PAW DFT, with waves that fade out about a cutoff of 510 eV and end at 561, a shifted 2×2×1 k-mesh and 0.2 eV of Gaussian smearing, extrapolated to none. The meta-GGA r²SCAN relaxed all the atoms, and so did the screened hybrid HSE06 for a defect that was put over 3.5 Å into the oxide. The other values, with the meta-GGA LAK's and the GGA PBEsol's, are single points on r²SCAN's structures. Each functional's last run had a search for lower electronic states, and a free spin unless a note says otherwise. A hybrid gives the oxide the widest gap of these, and is the least suited to the metal. Against 10 measured barriers for electrons, in stacks with stoichiometric interfaces, HSE06 was 1.34 eV off on average (42% of their size), mostly too low. That failed our check, as it did no better between like cases than predicting no change. Against 8 measured barriers for electrons, in stacks with oxidised interfaces, HSE06 was 0.80 eV off on average (25% of their size), mostly too low. That failed our check, as it did no better between like cases than predicting no change. A defect's shift of the barrier had the measured sign in 9 of 9 cases in HSE06, as a median over sites, though 7 of those medians were under 0.1 eV. No formation energy or size of a shift was checked. The cell is neutral, so any charge on the defect comes from the electrodes, whose Fermi level sets it. Every value is for this cell's 7.5 × 10¹³ defects per cm², with no correction to a lone defect. Inside the oxide that density favours smaller charges, lowers a positive defect's levels and raises a negative one's. No value has vibrations or temperature. "], "members": [{"member": "2.1 Å from the electrode's outer plane at interface 1, where O83 had two Zr and one W", "HSE06": -0.2, "LAK": -0.19, "r²SCAN": -0.17, "PBEsol": -0.14}, {"member": "3.9 Å from the electrode's outer plane at interface 2, in the orthorhombic Hf₀.₅Zr₀.₅O₂, where O234 had two Hf and one Zr", "note": "In HSE06 and r²SCAN the bonding also changed over 5 Å from the defect (W13–O256, W69–O79, Zr210–O229 and Zr212–O231), which is particular to this model, and the bands' shifts include that dipole.", "HSE06": 0.02, "LAK": 0.02, "r²SCAN": 0.04}], "agreement": {"margin": 0.02, "all methods": {"on_each_member's_sign": {"agree": 1, "disagree": 0, "too_close_to_tell": 1}, "on_each_pair's_order": {"agree": 1, "disagree": 0}}, "LAK against HSE06": {"on_each_member's_sign": {"agree": 1, "disagree": 0, "too_close_to_tell": 1}, "on_each_pair's_order": {"agree": 1, "disagree": 0}, "mean_difference": 0.005, "mean_absolute_difference_as_percent_of_the_mean_size": 4.5, "mean_absolute_difference_in_changes_between_members_as_percent_of_their_mean_size": 4.5}, "r²SCAN against HSE06": {"on_each_member's_sign": {"agree": 1, "disagree": 0, "too_close_to_tell": 1}, "on_each_pair's_order": {"agree": 1, "disagree": 0}, "mean_difference": 0.025, "mean_absolute_difference_as_percent_of_the_mean_size": 22.7, "mean_absolute_difference_in_changes_between_members_as_percent_of_their_mean_size": 4.5}}}]}